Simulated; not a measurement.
{"step": "AlCl* → Al* + Cl*", "face": "D0₂₃-ZrAl₃(110)", "about": "Part of a network of reactions for the thermal atomic layer deposition of ZrAl3 on itself. The slab was cut from the crystal at rev-vdW-DF2's lattice (a = 4.007, c = 17.296 Å), and is 8.6 Å thick, with its lowest 57% of atoms held and Al outermost. In rev-vdW-DF2 it had the lowest surface energy of 26 endings of 5 low-index faces that aren't polar, each in its smallest cell, at chemical potentials midway between those of the film's equilibria with its two neighbouring solids. In rev-vdW-DF2's tests of this slab with Cl, CO and an adatom, a finer k-mesh than the energies' moved an energy of adsorption by up to 0.03 eV (1.9%), a wider cell (where the site was the same) by 0.01 eV (0.7%), and more held layers by 0.05 eV (3.6%), where the percentages are of those energies' mean size. The film is taken to be this form of the crystal, though it may grow in another, or be amorphous.", "method": "Plane-wave PAW DFT in our DFT code. rev-vdW-DF2 made the structures and vibrations, from starts that learned potentials proposed, and r²SCAN+rVV10, optB88-vdW and RPBE are single points on those structures. optB88-vdW is close kin to rev-vdW-DF2, so their agreement shows little, and RPBE has no dispersion, so it binds large fragments too weakly. A star marks what is adsorbed. Each fragment is alone in its cell on a clean face, where a film that grows is crowded and rough. Energies are electronic, with no zero-point energy unless they say so. The slab is Al66Zr18, with its lowest 48 atoms held, in a cell of 1.47 nm² by 25 Å, with a dipole correction. Its k-mesh is 2×2 shifted for structures and 3×3 shifted for energies, which are extrapolated from a Gaussian smearing of 0.2 eV. Each energy had a search for lower electronic states. rev-vdW-DF2's also tested for a magnet, and the other methods have spin only where it found one. Wavenumbers are with the slab held still, so by the reduced mass the stretch of a bond to one of its atoms is too low, by up to about half where that atom is much the lighter. Reactants and products are each at their lowest found, and apart, from runs that aren't among those timed here. Free molecules and solids were relaxed in rev-vdW-DF2 too, in cells and meshes of their own, and each method has one cutoff for them and the slab. Atoms count as bonded within 1.22 times the sum of their covalent radii plus 0.1 Å, and hollows of different stacking aren't told apart.", "search": "The learned potential PET-MAD began 18 scans and 40 guesses with the bonds half made, and refined the lowest, which it also tried at 24 other places. Another learned potential climbed from 32 copies of the lowest tops. DFT tried 4 of the lowest paths, and a lower one may exist. Moves between sites and conformers are taken to be faster than the step. One calculator jumped between all these structures, which is the likely cause of any warning on its trajectory's energy.", "known_errors": ["Against 15 barriers of small molecules on Ru, Rh, Ir and NiAl, derived from measurements (three are those of functionals that match molecular beams, one of them RPBE), the mean absolute error was 0.41 eV (46% of the mean size) in rev-vdW-DF2, 0.50 (55%) in r²SCAN+rVV10, 0.35 (39%) in optB88-vdW and 0.16 (18%) in RPBE. On average rev-vdW-DF2 put the 7 from the gas 0.56 eV (77%) too low, the 5 splittings on the surface 0.29 eV (31%) too low and the 3 recombinations 0.28 eV (22%) too high. In rev-vdW-DF2, 29 differences between them of over 0.2 eV (0.87 on average) were 58% off, and 86% had the right sign. So rev-vdW-DF2 missed our pass mark (0.2 eV and 25%, with differences under 50% off and 85% right in sign). RPBE met it. Trends between faces are barely tested. No measured case had a halogen, a precursor or a large ligand, or was on Mo or a silicide.", "In all 26 whole reactions that were checked against tabulated enthalpies (of metal halides, carbonyls and RuO₄), all four methods put the way from the gaseous precursor to the film too far uphill, by a mean 1.6 to 1.9 eV a molecule (47% to 57% of the mean size). Their spread doesn't show this error, and how it's shared among the steps is unknown.", "A random 162 steps were searched again on PET-MAD alone, about three times as hard and from another seed. In rev-vdW-DF2 its top was over 0.1 eV lower (about 14% of a typical barrier) in 24, and that much higher in 11. Only 10 of the lower ones were converged saddles that lead to the products, and those were at most 0.5 eV lower.", "As a test of the program alone, VASP made r²SCAN+rVV10 single points on the same structures for 1099 steps of smaller fragments without spin. Its barriers differed from our DFT code's by a mean 0.004 eV (0.6% of their mean size), and by at most 0.03."], "outcome": "The top is a saddle that was converged on DFT's forces, with a negative curvature along its mode. DFT relaxations from its two sides gave the structures before and after it. Those could stop at 0.05 eV/Å, so either may be a shelf and no true minimum.", "top_above_the_reactants_eV": {"rev-vdW-DF2": 0.27, "r²SCAN+rVV10": 0.42, "optB88-vdW": 0.27, "RPBE": 0.37, "range": "0.15 eV, 45% of their mean size (0.15 eV without RPBE)"}, "top_above_the_free_molecule_eV": {"rev-vdW-DF2": -1.59, "r²SCAN+rVV10": -1.92, "optB88-vdW": -1.5, "RPBE": -1.25, "range": "0.67 eV, 43% of their mean size (0.42 eV without RPBE)", "signs": "agree"}, "reaction_energy_eV": {"rev-vdW-DF2": -0.34, "r²SCAN+rVV10": -0.29, "optB88-vdW": -0.33, "RPBE": -0.24, "range": "0.10 eV, 33% of their mean size (0.05 eV without RPBE)", "signs": "agree"}, "rates": {"about": "By transition-state theory, at kT/h over the highest in free energy of the top and the two sides, with no tunnelling, diffusion or count of equivalent paths. Where two fragments meet, a constant is per site, and is to be multiplied by both coverages. The adsorbate's atoms vibrate harmonically on a rigid slab, with imaginary modes and those under 50 cm⁻¹ raised to that, which understates the entropy of what is loosely bound.", "°C": [200, 300, 400], "forward": {"rev-vdW-DF2_zero_point_change_to_the_top_eV": -0.02, "rev-vdW-DF2_prefactor_over_the_top_at_300_°C_per_s": "1.6e+12", "log10_rate_constant_per_s": {"rev-vdW-DF2": [9.5, 10.0, 10.3], "r²SCAN+rVV10": [7.9, 8.7, 9.2], "optB88-vdW": [9.5, 10.0, 10.3], "RPBE": [8.5, 9.1, 9.6], "range": [1.6, 1.3, 1.1], "range_without_RPBE": [1.6, 1.3, 1.1]}}, "backward": {"rev-vdW-DF2_zero_point_change_to_the_top_eV": -0.01, "rev-vdW-DF2_prefactor_over_the_top_at_300_°C_per_s": "4.5e+12", "log10_rate_constant_per_s": {"rev-vdW-DF2": [6.2, 7.3, 8.1], "r²SCAN+rVV10": [5.2, 6.5, 7.5], "optB88-vdW": [6.4, 7.5, 8.3], "RPBE": [6.2, 7.4, 8.2], "range": [1.2, 1.0, 0.8], "range_without_RPBE": [1.2, 1.0, 0.8]}}, "from_the_gas": {"about": "Of an ideal gas that is trapped at every collision, and then either leaves or takes this step, on 15 sites a nm².", "collisions_per_site_and_s_at_10_Pa": [10000.0, 9300.0, 8600.0], "log10_chance_per_collision": {"rev-vdW-DF2": [0.0, 0.0, 0.0], "r²SCAN+rVV10": [0.0, 0.0, 0.0], "optB88-vdW": [0.0, 0.0, 0.0], "RPBE": [0.0, 0.0, 0.0], "range": [0.0, 0.0, 0.0], "range_without_RPBE": [0.0, 0.0, 0.0]}}}, "in_rev-vdW-DF2": {"apart": {"AlCl*": "Al to 5 Al", "Al*": "Al to 5 Al", "Cl*": "Cl to 2 Al"}, "along_the_path": {"before": {"eV_against_the_top_on_the_structures_mesh": -0.29, "parting_Al1–Cl2_Å": 2.14, "bonded": "Al to 5 Al"}, "top": {"eV_against_the_top_on_the_structures_mesh": 0.0, "parting_Al1–Cl2_Å": 2.81, "bonded": "Al to 5 Al; Cl to 1 Al"}, "after": {"eV_against_the_top_on_the_structures_mesh": -0.19, "parting_Al1–Cl2_Å": 3.93, "bonded": "Al to 5 Al; Cl to 2 Al"}}, "at_the_top": {"bonds_to_the_slab_Å": {"Al1–Al(s)": [2.62, 2.75, 2.79, 2.83, 2.97], "Cl2–Al(s)": [2.28]}, "own_bonds_Å": {"Al1–Cl2": 2.81}, "bader_charge_e": -0.64, "bader_charges_e": {"Al1": 0.21, "Cl2": -0.85}, "work_function_eV": {"clean": 4.21, "with_it": 4.49}, "largest_move_of_a_slab_atom_Å": 0.41, "wavenumbers_cm-1": "52i 60 96 185 200 244", "structure_Å": "Al1 0.00 0.00 1.10; Cl2 0.13 -2.60 2.17; Al(s) -0.08 -0.10 -1.52; Al(s) -2.56 0.38 0.06; Al(s) -0.60 2.45 0.02; Al(s) 0.49 -2.68 -0.08; Al(s) 2.43 -0.60 -0.22"}}, "notes": ["No barrier was sought between the gas and its adsorbed state."], "run_times": ["a search for a fragment's poses with the learned potential PET-MAD (86 atoms): 128 s on 16 vCPUs (AMD EPYC).", "a search for a step's saddles with the learned potential PET-MAD (86 atoms): 598 s on 16 vCPUs (AMD EPYC).", "rev-vdW-DF2 search for a saddle and its ends in our DFT code, with the learned potential PET-MAD choosing the steps, 2 runs (86 atoms): 437 to 919 s each on 16 vCPUs (AMD EPYC, Intel Xeon).", "rev-vdW-DF2 relaxation of a slab in our DFT code (84 atoms): 34 s on 16 vCPUs (Intel Xeon).", "rev-vdW-DF2 single point on a slab in our DFT code, with a search for lower electronic states, 3 runs (84 to 86 atoms): 63 to 432 s each on 16 vCPUs (AMD EPYC, Intel Xeon).", "r²SCAN+rVV10 single point on a slab in our DFT code, with a search for lower electronic states, 2 runs (84 to 86 atoms): 99 to 131 s each on 16 vCPUs (AMD EPYC).", "optB88-vdW single point on a slab in our DFT code, with a search for lower electronic states, 2 runs (84 to 86 atoms): 45 to 56 s each on 16 vCPUs (AMD EPYC).", "RPBE single point on a slab in our DFT code, with a search for lower electronic states, 2 runs (84 to 86 atoms): 31 to 66 s each on 16 vCPUs (AMD EPYC, Intel Xeon).", "searches for saddles and their ends with a learned potential, and not DFT (86 atoms): 16 s on one shared H100.", "rev-vdW-DF2 force constants of an adsorbate by finite differences in our DFT code (86 atoms): 304 s on 16 vCPUs (Intel Xeon)."]}